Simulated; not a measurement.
{"formula": "RbInMo2O8", "space_group": "Pnma", "property": "spin–orbit splittings at the band edges", "method": {"name": "r²SCAN with spin–orbit coupling", "program": "dft", "known_error": "In our tests on 11 semiconductors with no atom heavier than tellurium, r²SCAN's split-off energies were typically 5% under the measured ones (in Carrier and Wei, arXiv:cond-mat/0403409), while its gaps are usually too narrow, and its spin splittings have had only one test against measurement (Sakano et al., arXiv:1205.3005)."}, "notes": ["The bands, and so the gap, were made self-consistent with spin–orbit coupling, with no atom moved.", "The crystal has an inversion, which with time reversal keeps every level twofold, so no band's spins are split.", "Coordinates of k are in the reciprocal axes of the conventional cell.", "The remaining notes are on the crystal's structure and ground state.", "In a wide-gap oxide of Ti, V, Nb, Ta, Mo or W, the gap in r²SCAN is typically 0 to 15% below the measured edge of absorption, by our tests."], "structure": {"cell": {"a": 15.217, "b": 5.863, "c": 8.978}, "sites": [["Rb", "4c", 0.1236, 0.25, 0.0486], ["In", "4c", 0.3871, 0.25, 0.1889], ["Mo", "4c", 0.2163, 0.25, 0.4927], ["Mo", "4c", 0.4663, 0.25, 0.7871], ["O", "4c", 0.1348, 0.25, 0.3615], ["O", "4c", 0.3195, 0.25, 0.3968], ["O", "4c", 0.3651, 0.25, 0.7022], ["O", "4c", 0.4568, 0.25, 0.9828], ["O", "8d", 0.0266, 0.0068, 0.7788], ["O", "8d", 0.2028, 0.502, 0.602]], "relaxed_in": "r²SCAN", "starting_structure": "a measured one from the Crystallography Open Database"}, "values": {"r²SCAN_gap_without_the_coupling_eV": 4.33, "r²SCAN_gap_with_the_coupling_eV": 4.32, "valence_top_at": "near k = (0, 0.42, 0)", "conduction_bottom_at": "near k = (0, 0.5, 0.25)", "valence_spin_splitting_meV": 0, "valence_spin_splitting_coefficient_α_eV_Å": 0, "conduction_spin_splitting_meV": 0, "conduction_spin_splitting_coefficient_α_eV_Å": 0}, "ground_state": {"method": "r²SCAN", "program": "dft", "energy_above_hull_meV_per_atom": 0, "magnetic_order": "none"}, "notes_on_the_results": {"notes": ["Without the coupling, neither edge is a threefold level that lies clear of the other bands, so no split-off energy is given."]}, "run_times": {"this_property": ["r²SCAN+SOC single point with band energies (48 atoms, 12 k-points, with a search for the band edges over many further k-points): 40 s on 16 vCPUs (AMD EPYC)."]}}